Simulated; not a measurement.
{"formula": "K3Ac3NpS8", "space_group": "R-3m", "property": "refractive index and optical absorption", "method": {"name": "r²SCAN+rVV10 by independent particles, moved to HSE06's gap, without excitons, local fields, phonons or spin–orbit coupling", "program": "dft", "known_error": "We have no test on magnets, and in our tests on 54 other crystals with direct gaps over 1.2 eV, it missed the refractive index measured below the gap by 3% on average."}, "notes": ["In a magnet one shift for all transitions is crude, and those within an ion's own shell, which colour many such crystals, are missing. With Np, spin–orbit coupling could lower the edge by anything from almost nothing to about 1.2 eV, and no value from this spectrum is corrected for that. If p, d or f levels of Np form a band edge, spin–orbit coupling mixes them, which can brighten a weak or forbidden transition, though not one that parity forbids, and can shrink the spread between polarisations. r²SCAN+rVV10 misplaces the f levels of Np, so the transitions from or to them are unreliable.", "Spin–orbit coupling, which is left out, splits a partly filled f shell, and may change the gap and this spectrum markedly.", "The onsets share the error of HSE06's gap. We have no test on such magnets, and in our tests on four magnetic dioxides of actinides HSE06 missed the measured gap by 0.3 eV on average.", "The remaining notes are on the crystal's structure and ground state.", "A partly filled 5f shell has several states in r²SCAN, and a calculation can end in one that is up to 0.1 eV per atom above the lowest, with another gap and another ranking of the magnetic orders.", "The ground state's moments on neptunium are the spins alone, without the orbital moments that spin–orbit coupling brings. The real moments on neptunium, and their order, may be quite different, or they may vanish.", "r²SCAN puts the filled 5f levels of neptunium too high and the empty ones too low, so the real gap may be much wider than r²SCAN's.", "With spin–orbit coupling a gap in r²SCAN+rVV10 is usually too narrow, so it needn't be nearer the real one than the gap without.", "r²SCAN+rVV10 can choose the wrong magnetic order, or give one to a crystal that really has none."], "caution": "Some of these results are doubtful; see the notes after them.", "structure": {"cell": {"a": 8.678, "c": 21.898}, "sites": [["K", "9d", 0.5, 0, 0.5], ["Ac", "9e", 0.5, 0, 0], ["Np", "3a", 0, 0, 0], ["S", "6c", 0, 0, 0.2602], ["S", "18h", 0.153, 0.847, 0.0674]], "relaxed_in": "r²SCAN+rVV10", "starting_structure": "a calculated one from the Alexandria database"}, "values": {"refractive_index_at_long_wavelengths": 2.02, "electronic_permittivity": 4.06, "refractive_index_at_589_nm": 2.08, "refractive_index_at_589_nm_by_polarisation": {"across c": 2.13, "along c": 1.98}, "birefringence_at_long_wavelengths": 0.13, "birefringence_at_589_nm": 0.152, "abbe_number": 20, "onset_of_direct_absorption_at_1_per_μm_eV": 3.71, "onset_above_band_gap_eV": 0.76, "onset_of_direct_absorption_at_10_per_μm_eV": 4.03, "direct_absorption_at_589_nm_per_μm": 0, "efficiency_of_an_ideal_solar_cell_0.5_μm_thick_by_direct_absorption_percent": 1.1}, "ground_state": {"method": "r²SCAN+rVV10", "program": "dft", "energy_above_hull_meV_per_atom": 51, "magnetic_order": "antiferromagnetic", "kind_of_order_is_decided_in_this_method": false}, "notes_on_the_results": {"notes": ["Every transition is moved up by 1.47 eV, which makes the least direct gap 3.04 eV, as in HSE06. The band gap in HSE06 is 2.94 eV, and without phonons nothing is absorbed between the two.", "The transition across r²SCAN+rVV10's least direct gap is forbidden or nearly so: its Kane energy 2|p|²/m is under 0.01 eV. The first transition at that point whose mean Kane energy is 1 eV or more lies 1.85 eV higher.", "Direct absorption that is under 1 per μm, but can still matter in a thick piece, begins at the least direct gap of 3.04 eV.", "Some polarisation reaches 1 per μm at 3.09 eV, but from 3.19 to 3.67 eV none does, and only at 3.75 eV do they all. By axis, it is first reached at 3.71 eV across c and 3.68 eV along c. In between, the strongest absorption falls back to 0.00 per μm, at 3.58 eV.", "Up to 10 eV, the mean ε₂, smoothed by 0.1 eV, has peaks of 4.5 at 6.0 eV and 6.3 at 8.7 eV.", "Sunlight (AM1.5G) offers 2.2 mA/cm² above the band gap of 2.94 eV, of which a film 500 nm thick on a mirror, with no reflection at its front, absorbs 0.5 by direct transitions. With only the radiative loss of a perfect absorber with that gap, a film's efficiency would be 1.1%.", "The order of its spins splits polarisations that the given structure makes alike, so the spread of the onsets is unsure, and the birefringence may owe something to that order.", "A weaker band lies below the main absorption, and the onset at 1 per μm may be either's.", "The remaining notes are on the crystal's structure and ground state.", "The magnetic order is undecided, since the states that were compared may fill their orbitals differently.", "The ground state's band edges weren't searched for again with spin–orbit coupling, so its gap with that may be too wide."]}, "run_times": {"this_property": ["HSE06 single point with band energies, 2 runs (30 atoms, 4 k-points, bands at 3 k-points, spin-polarised): 10 to 15 min each on 32 vCPUs (Intel Xeon).", "PBEsol+U single point, 2 runs (30 atoms, 3 k-points, spin-polarised): 62 s to 2.6 min each on 4 vCPUs (Intel Xeon).", "PBEsol+U search for the lowest filling of the orbitals (30 atoms, 3 k-points, spin-polarised, light settings): 3.3 min on 4 vCPUs (Intel Xeon).", "r²SCAN+rVV10 single point with independent-particle optics, 2 runs (30 atoms, 64 k-points, spin-polarised): 6.5 min (1 k-point for the optics, 154 empty bands) and 2.0 h (260 empty bands, k·p interpolation between the k-points) on 16 vCPUs (Intel Xeon).", "Together these used 47 vCPU-hours."]}}